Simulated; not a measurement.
{"formula": "NiTa2O6", "space_group": "P4_2/mnm", "property": "formation and cohesive energy", "units": {"formation energy": "eV per atom", "cohesive energy": "eV per atom"}, "notes": ["The measured volume is a single paper's, mostly at room temperature, and other papers' can differ from it by 1 or 2%.", "These energies are for 0 K, without zero-point motion, and without spin–orbit coupling unless their method names it.", "The starting structure is a measured one from the Crystallography Open Database, with 18 atoms in the primitive cell.", "The ground states with a U are in r²SCAN+U (U = 2.4 eV on Ni) and PBE+U (U = 6.2 eV on Ni).", "Each ground state has the lowest of a few collinear magnetic orders, which needn't be the real crystal's.", "A method without structure_from relaxed the crystal itself. Its time sums all of its runs on this crystal, with any search of magnetic orders. A method with structure_from starts from that ground state, whose runs its time leaves out, and so does one with relaxed_again_from, which then relaxes the crystal by its own method. Runs on elements and free atoms, which many crystals share, are mostly left out too. Machines differ, so like runs' times can differ severalfold. K-points are counted before symmetry."], "notes_on_several_methods": [{"methods": ["B3LYP", "HSE06", "HSE06+D3", "HSEsol", "PBE0", "r²SCAN0", "r²SCANh", "HSE06, corrected for spin–orbit coupling"], "note": "Elemental Ni's magnetic order and energy are in doubt, since its d orbitals have several states. In our tests in HSE06, a ferromagnet of lower symmetry lay 0.05 eV per atom below the cubic one that was compared."}], "calculated": {"the local density approximation": [{"method": "LDA", "program": "our DFT code", "notes": ["Its PAW files were made for PBE, and in tests two programs' LDA formation energies typically differed by 0.01 eV per atom, and by 0.02 in oxides."], "values": {"formation energy": -2.642}, "volume_above_measured_percent": -4.3, "magnetic_order": "antiferromagnetic", "vCPU_hours": 1.9, "longest_run": "Our DFT code, LDA single point with band energies (36 atoms, 108 k-points, bands at 95 k-points, spin-polarised): 3.6 min on 16 vCPUs (AMD EPYC)"}], "GGAs": [{"method": "BLYP", "program": "our DFT code", "values": {"formation energy": -2.519}, "volume_above_measured_percent": 5.1, "magnetic_order": "antiferromagnetic", "vCPU_hours": 1.7, "longest_run": "Our DFT code, BLYP relaxation (18 atoms, 75 k-points, spin-polarised, 9 steps): 2.2 min on 4 vCPUs (AMD EPYC)"}, {"method": "PBE", "program": "VASP 6.6.1", "values": {"formation energy": -2.356}, "volume_above_measured_percent": 2.3, "magnetic_order": "antiferromagnetic"}, {"method": "PBE", "program": "our DFT code", "values": {"formation energy": -2.357}, "volume_above_measured_percent": 2.1, "magnetic_order": "antiferromagnetic", "vCPU_hours": 1.2, "longest_run": "Our DFT code, PBE single point with band energies (36 atoms, 96 k-points, bands at 55 k-points, spin-polarised): 71 s on 16 vCPUs (AMD EPYC)"}, {"method": "PBEsol", "program": "our DFT code", "values": {"formation energy": -2.401}, "volume_above_measured_percent": -1.5, "magnetic_order": "antiferromagnetic", "vCPU_hours": 1.3, "longest_run": "Our DFT code, PBEsol single point with band energies (36 atoms, 96 k-points, bands at 55 k-points, spin-polarised): 79 s on 16 vCPUs (AMD EPYC)"}, {"method": "PBEsol", "program": "VASP 6.6.1", "values": {"formation energy": -2.405}, "volume_above_measured_percent": -1.4, "magnetic_order": "antiferromagnetic"}, {"method": "revPBE", "program": "our DFT code", "values": {"formation energy": -2.213}, "volume_above_measured_percent": 4.0, "magnetic_order": "antiferromagnetic", "vCPU_hours": 1.5, "longest_run": "Our DFT code, revPBE relaxation (18 atoms, 75 k-points, spin-polarised, 7 steps): 1.8 min on 4 vCPUs (AMD EPYC)"}, {"method": "RPBE", "program": "our DFT code", "values": {"formation energy": -2.208}, "volume_above_measured_percent": 4.8, "magnetic_order": "antiferromagnetic", "vCPU_hours": 1.8, "longest_run": "Our DFT code, RPBE single point with band energies (36 atoms, 96 k-points, bands at 44 k-points, spin-polarised): 2.2 min on 16 vCPUs (AMD EPYC)"}], "GGAs with dispersion forces": [{"method": "BEEF-vdW", "program": "VASP 6.6.1", "values": {"formation energy": -2.379}, "volume_above_measured_percent": 3.3, "magnetic_order": "antiferromagnetic"}, {"method": "optB86b-vdW", "program": "VASP 6.6.1", "values": {"formation energy": -2.517}, "volume_above_measured_percent": 0.2, "magnetic_order": "antiferromagnetic"}, {"method": "optB88-vdW", "program": "VASP 6.6.1", "values": {"formation energy": -2.621}, "volume_above_measured_percent": 1.2, "magnetic_order": "antiferromagnetic"}, {"method": "PBE+D3", "program": "our DFT code", "values": {"formation energy": -2.37}, "volume_above_measured_percent": 0.5, "magnetic_order": "antiferromagnetic", "vCPU_hours": 1.6, "longest_run": "Our DFT code, PBE+D3 single point with band energies (36 atoms, 96 k-points, bands at 39 k-points, spin-polarised): 2.2 min on 16 vCPUs (Intel Xeon)"}, {"method": "rev-vdW-DF2", "program": "VASP 6.6.1", "values": {"formation energy": -2.506}, "volume_above_measured_percent": 0.4, "magnetic_order": "antiferromagnetic"}, {"method": "revPBE+D3", "program": "our DFT code", "caution": "Some of these results are doubtful; see the notes after them.", "values": {"formation energy": -2.254}, "volume_above_measured_percent": 0.8, "magnetic_order": "antiferromagnetic", "vCPU_hours": 2.3, "longest_run": "Our DFT code, revPBE+D3 single point with band energies (36 atoms, 96 k-points, bands at 55 k-points, spin-polarised): 2.5 min on 16 vCPUs (AMD EPYC)", "notes_on_the_results": {"notes": ["D3's coefficients change steeply with this crystal's size, which may have given it a false cell, energy, modulus or magnetic order."]}}, {"method": "rVV10", "program": "VASP 6.6.1", "values": {"formation energy": -2.571}, "volume_above_measured_percent": 3.3, "magnetic_order": "antiferromagnetic"}, {"method": "vdW-DF-cx", "program": "VASP 6.6.1", "values": {"formation energy": -2.443}, "volume_above_measured_percent": -0.7, "magnetic_order": "antiferromagnetic"}, {"method": "vdW-DF2", "program": "VASP 6.6.1", "values": {"formation energy": -2.728}, "volume_above_measured_percent": 7.2, "magnetic_order": "antiferromagnetic"}, {"method": "vdW-DF3-opt2", "program": "VASP 6.6.1", "values": {"formation energy": -2.541}, "volume_above_measured_percent": 0.1, "magnetic_order": "antiferromagnetic"}], "meta-GGAs": [{"method": "LAK", "program": "VASP 6.6.1", "values": {"formation energy": -2.839}, "volume_above_measured_percent": 1.8, "magnetic_order": "ferromagnetic, undecided"}, {"method": "MS2", "program": "VASP 6.6.1", "values": {"formation energy": -2.497}, "volume_above_measured_percent": -0.8, "magnetic_order": "antiferromagnetic"}, {"method": "revTPSS", "program": "VASP 6.6.1", "notes": ["In our tests this functional took one or more elements, which it isn't run on, to energies that seem too low by over 0.1 eV per atom. A compound could do the same."], "values": {"formation energy": -2.343}, "volume_above_measured_percent": 0.2, "magnetic_order": "antiferromagnetic"}, {"method": "r²SCAN", "program": "our DFT code", "values": {"formation energy": -2.695, "cohesive energy": 6.87}, "volume_above_measured_percent": -0.5, "magnetic_order": "antiferromagnetic", "vCPU_hours": 1.9, "longest_run": "Our DFT code, r²SCAN single point (36 atoms, 24 k-points, spin-polarised): 1.7 min on 4 vCPUs (AMD EPYC)"}, {"method": "r²SCAN", "program": "VASP 6.6.1", "values": {"formation energy": -2.704, "cohesive energy": 6.84}, "volume_above_measured_percent": -0.4, "magnetic_order": "antiferromagnetic"}, {"method": "r²SCAN", "program": "ABINIT 10.8.3", "notes": ["With this program's PAW files, the formation energies of some oxides, nitrides and fluorides lay 0.04 to 0.07 eV per atom from another program's in tests."], "values": {"formation energy": -2.693}, "volume_above_measured_percent": -0.5, "magnetic_order": "ferromagnetic, undecided"}, {"method": "r²SCAN+D3", "program": "our DFT code", "values": {"formation energy": -2.703}, "volume_above_measured_percent": -1.1, "magnetic_order": "antiferromagnetic", "vCPU_hours": 1.8, "longest_run": "Our DFT code, r²SCAN+D3 single point with band energies (36 atoms, 96 k-points, bands at 10 k-points, spin-polarised): 1.8 min on 16 vCPUs (AMD EPYC)"}, {"method": "r²SCAN+D4", "program": "our DFT code", "values": {"formation energy": -2.732}, "volume_above_measured_percent": -1.0, "magnetic_order": "antiferromagnetic", "vCPU_hours": 2.1, "longest_run": "Our DFT code, r²SCAN+D4 single point with band energies (36 atoms, 96 k-points, bands at 55 k-points, spin-polarised): 2.1 min on 16 vCPUs (AMD EPYC)"}, {"method": "r²SCAN+rVV10", "program": "our DFT code", "values": {"formation energy": -2.737, "cohesive energy": 7.04}, "volume_above_measured_percent": -1.3, "magnetic_order": "antiferromagnetic", "vCPU_hours": 2.4, "longest_run": "Our DFT code, r²SCAN+rVV10 single point with band energies (36 atoms, 96 k-points, bands at 11 k-points, spin-polarised): 99 s on 16 vCPUs (Intel Xeon)"}, {"method": "r²SCAN+rVV10, corrected for spin–orbit coupling", "program": "our DFT code", "structure_from": "r²SCAN+rVV10", "spin_orbit_shift_from": {"formation energy": "r²SCAN+rVV10+SOC in our DFT code"}, "values": {"formation energy": -2.734}, "vCPU_hours": 2.1, "longest_run": "Our DFT code, r²SCAN+rVV10+SOC single point with band energies (36 atoms, 24 k-points, bands at 13 k-points): 7.8 min on 16 vCPUs (AMD EPYC)"}, {"method": "r²SCAN, corrected for spin–orbit coupling", "program": "our DFT code", "structure_from": "r²SCAN", "spin_orbit_shift_from": {"formation energy": "r²SCAN+SOC in our DFT code"}, "values": {"formation energy": -2.692}, "vCPU_hours": 1.1, "longest_run": "Our DFT code, r²SCAN+SOC single point with band energies (36 atoms, 24 k-points, bands at 15 k-points): 4.0 min on 16 vCPUs (AMD EPYC)"}], "functionals with a Hubbard U": [{"method": "PBE+U", "program": "our DFT code", "is_fitted_to_such_measurements": true, "notes": ["The reference energies of O₂, F₂, Cl₂ and each metal with a U, and most values of U, were fitted to measured formation enthalpies, which may have included this crystal's."], "values": {"formation energy": -2.782}, "volume_above_measured_percent": 3.2, "magnetic_order": "antiferromagnetic", "vCPU_hours": 1.5, "longest_run": "Our DFT code, PBE+U single point with band energies (36 atoms, 96 k-points, bands at 22 k-points, spin-polarised): 88 s on 16 vCPUs (Intel Xeon)"}, {"method": "r²SCAN+U", "program": "our DFT code", "is_fitted_to_such_measurements": true, "notes": ["The reference energies of O₂, F₂, Cl₂ and each metal with a U, and most values of U, were fitted to measured formation enthalpies, which may have included this crystal's."], "values": {"formation energy": -2.795}, "volume_above_measured_percent": 0.0, "magnetic_order": "antiferromagnetic", "vCPU_hours": 1.8, "longest_run": "Our DFT code, r²SCAN+U single point with band energies (36 atoms, 96 k-points, bands at 15 k-points, spin-polarised): 1.8 min on 16 vCPUs (AMD EPYC)"}, {"method": "r²SCAN+U, corrected for spin–orbit coupling", "program": "our DFT code", "structure_from": "r²SCAN+U", "spin_orbit_shift_from": {"formation energy": "r²SCAN+U+SOC in our DFT code"}, "is_fitted_to_such_measurements": true, "notes": ["The reference energies of O₂, F₂, Cl₂ and each metal with a U, and most values of U, were fitted to measured formation enthalpies, which may have included this crystal's."], "values": {"formation energy": -2.791}, "vCPU_hours": 1.0, "longest_run": "Our DFT code, r²SCAN+U+SOC single point with band energies (36 atoms, 24 k-points, bands at 13 k-points): 3.8 min on 16 vCPUs (AMD EPYC)"}], "hybrid functionals": [{"method": "B3LYP", "program": "our DFT code", "values": {"formation energy": -2.793}, "volume_above_measured_percent": 2.3, "magnetic_order": "antiferromagnetic", "vCPU_hours": 22, "longest_run": "Our DFT code, B3LYP relaxation (36 atoms, 16 k-points, spin-polarised, 7 steps): 26 min on 16 vCPUs (AMD EPYC)"}, {"method": "HSE06", "program": "our DFT code", "values": {"formation energy": -2.648}, "volume_above_measured_percent": -0.2, "magnetic_order": "antiferromagnetic", "vCPU_hours": 18, "longest_run": "Our DFT code, HSE06 relaxation (36 atoms, 16 k-points, spin-polarised, 5 steps): 19 min on 16 vCPUs (AMD EPYC)", "notes_on_the_results": {"notes": ["Its formation energy is from fcc Ni (space group Fm-3m, antiferromagnetic in the lowest state that our search found in HSE06, unlike the real metal), bcc Ta (space group Im-3m) and O₂ molecules."]}}, {"method": "HSE06+D3", "program": "our DFT code", "caution": "Some of these results are doubtful; see the notes after them.", "values": {"formation energy": -2.619}, "volume_above_measured_percent": -1.9, "magnetic_order": "antiferromagnetic", "vCPU_hours": 24, "longest_run": "Our DFT code, HSE06+D3 relaxation (36 atoms, 16 k-points, spin-polarised, 7 steps): 44 min on 16 vCPUs (AMD EPYC)", "notes_on_the_results": {"notes": ["D3's coefficients change steeply with this crystal's size, which may have given it a false cell, energy, modulus or magnetic order."]}}, {"method": "HSEsol", "program": "our DFT code", "values": {"formation energy": -2.696}, "volume_above_measured_percent": -2.5, "magnetic_order": "antiferromagnetic", "vCPU_hours": 21, "longest_run": "Our DFT code, HSEsol relaxation (36 atoms, 16 k-points, spin-polarised, 6 steps): 22 min on 16 vCPUs (AMD EPYC)"}, {"method": "PBE0", "program": "our DFT code", "values": {"formation energy": -2.668}, "volume_above_measured_percent": -0.2, "magnetic_order": "antiferromagnetic", "vCPU_hours": 15, "longest_run": "Our DFT code, PBE0 relaxation (36 atoms, 16 k-points, spin-polarised, 5 steps): 15 min on 16 vCPUs (AMD EPYC)", "notes_on_the_results": {"notes": ["Its formation energy is from fcc Ni (space group Fm-3m, antiferromagnetic in the lowest state that our search found in PBE0, unlike the real metal), bcc Ta (space group Im-3m) and O₂ molecules."]}}, {"method": "r²SCAN0", "program": "our DFT code", "values": {"formation energy": -2.897}, "volume_above_measured_percent": -1.6, "magnetic_order": "antiferromagnetic", "vCPU_hours": 20, "longest_run": "Our DFT code, r²SCAN0 relaxation (36 atoms, 16 k-points, spin-polarised, 7 steps): 25 min on 16 vCPUs (AMD EPYC)", "notes_on_the_results": {"notes": ["Its formation energy is from fcc Ni (space group Fm-3m, antiferromagnetic in the lowest state that our search found in r²SCAN0, unlike the real metal), bcc Ta (space group Im-3m) and O₂ molecules."]}}, {"method": "r²SCANh", "program": "our DFT code", "values": {"formation energy": -2.781}, "volume_above_measured_percent": -0.9, "magnetic_order": "antiferromagnetic", "vCPU_hours": 19, "longest_run": "Our DFT code, r²SCANh relaxation (36 atoms, 16 k-points, spin-polarised, 5 steps): 13 min on 16 vCPUs (AMD EPYC)"}, {"method": "HSE06, corrected for spin–orbit coupling", "program": "our DFT code", "structure_from": "HSE06", "spin_orbit_shift_from": {"formation energy": "r²SCAN+SOC in our DFT code"}, "values": {"formation energy": -2.645}, "vCPU_hours": 0.94, "longest_run": "Our DFT code, r²SCAN+SOC single point with band energies (36 atoms, 24 k-points, bands at 14 k-points): 3.5 min on 16 vCPUs (AMD EPYC)", "notes_on_the_results": {"notes": ["Its formation energy is from fcc Ni (space group Fm-3m, antiferromagnetic in the lowest state that our search found in HSE06, unlike the real metal), bcc Ta (space group Im-3m) and O₂ molecules."]}}]}, "without_a_value": [{"methods": ["AM05 in VASP"], "why": "It ran, and gave no value of this that we count. Its report says: Elemental O couldn't be calculated in AM05, so there is no formation energy."}, {"methods": ["SCAN in VASP"], "why": "Our set-up doesn't run it."}, {"methods": ["r²SCAN-L in VASP"], "why": "Our set-up doesn't run it."}, {"methods": ["OFR2 in VASP"], "why": "Our set-up doesn't run it."}]}